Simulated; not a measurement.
{"formula": "MnRh3S4", "space_group": "P-43m", "property": "altermagnetism and spin splitting", "method": {"name": "r²SCAN", "program": "dft", "known_error": "Its classing of a given order agreed with a second analysis for all 137 antiferromagnets in our tests, so it is as sure as the calculated order and structure."}, "notes": ["The remaining notes are on the crystal's structure and ground state.", "Without a U, r²SCAN can turn an insulating sulfide or selenide with moments into a metal, as r²SCAN did GaV₄S₈ in our tests, though most such metals had no gap in HSE06 either.", "r²SCAN can give a metal moments that are too large, or that the real one lacks, and can choose the wrong order."], "caution": "The crystal's structure or ground state is in some doubt; see the notes after the results.", "structure": {"cell": {"a": 5.385}, "sites": [["Mn", "1a", 0, 0, 0], ["Rh", "3d", 0.5, 0, 0], ["S", "4e", 0.2362, 0.2362, 0.2362]], "relaxed_in": "r²SCAN", "starting_structure": "a calculated one from the Alexandria database"}, "values": {"is_altermagnet": false, "largest_spin_moment_within_a_sphere_μB": 1.54}, "ground_state": {"method": "r²SCAN", "program": "dft", "energy_above_hull_meV_per_atom": 284, "magnetic_order": "antiferromagnetic", "kind_of_order_is_decided_in_this_method": false}, "notes_on_the_results": {"notes": ["In the calculated order, spins are opposed in 2/3 of the Mn–Mn pairs at 5.39 Å and in 2/3 at 7.62 Å. The real crystal's pattern can be another.", "It isn't an altermagnet, since a translation takes one spin's atoms to the other's, which makes the two spins' bands the same at every k-point. None of the orders that were searched is one.", "The remaining notes are on the crystal's structure and ground state.", "The magnetic order is undecided, since the lowest states are too close to rank with confidence.", "In its magnetic order, a distortion strains the crystal by up to 0.5%, which is averaged out in the structure that is given."]}}